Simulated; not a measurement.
{"reaction": "[Fe(NO₃)(H₂O)₅]²⁺ + e⁻ ⇌ [Fe(NO₃)(H₂O)₅]⁺", "what": "Reduction of Fe(III) with 1 × nitrate, at a net charge of +2, to Fe(II), with no proton", "ligand": {"name": "nitrate", "as_a_neutral_molecule": "HNO₃", "SMILES_without_its_movable_protons,_and_with_its_donors_numbered": "[O-:1][N+]([O-:2])=[O:3]"}, "about": "An equilibrium in water at 25 °C and infinite dilution, of the sort that decides what wet etches, cleans and polishes dissolve and keep in solution. A complex here has one central atom, and is given in its lowest form found, with whatever number of bound waters that has. Ions and ligands are crossed to fill series, so many of these species would really precipitate, polymerise or react further, or form too slowly to be seen, and none of that is considered.", "series": ["Reduction of M(III) with 1 × nitrate, at a net charge of +2, to M(II), with no proton", "Reduction of Fe(III) with 1 × L, at a net charge of +2, to Fe(II), with no proton", "Reduction of Fe(III) with n × nitrate, at a net charge of +3 − n, to Fe(II), with no proton", "Reduction of Fe(III) with 1 × nitrate, at a net charge of q, to Fe(II), with no proton"], "method": {"solvent": "There are two models of the water, both inside a continuum. The fuller one gives each solute 12 explicit outer waters, beyond any that are bound to its centre. The other has no outer waters. The continuum has no hydrogen bonds, and hydrates small or highly charged ions too weakly, so without outer waters a reaction that neutralises charge is often too favourable by many powers of ten.", "structures": "The learned potential OrbMol-v2, with a cheap continuum and corrections from DFT, searched the number of bound waters, the donors, the protons' places, the shape and the conformation. The lowest forms were then relaxed in B3LYP-D4 by PySCF, in C-PCM water with SMD's radii, with def2-SVP on H to F, def2-TZVP on heavier atoms (less the main groups' f functions), and diffuse functions on N, chalcogens and halogens. They were ranked by their free energy in ωB97M-V, the main method, less 8 kJ/mol for each bound water, which is our estimate of its gain from outer waters. The lowest was given outer waters, as were any close second and any likely form with one or two more bound waters, which may last only among outer ones. The lowest of those was then taken, by that method and the potential's vibrations, or by DFT's own where those were in doubt. It's used in every method. The model with no outer waters uses the form from which that cluster was begun, which needn't be its own lowest. Except under its clusters, a species is described below as it is with no outer waters.", "outer_waters": "The learned potential searched about 250 arrangements of the outer waters on that form, and B3LYP-D4 relaxed the whole of the likeliest cluster in which the solute keeps its protons and ligands. Its vibrations are from one-sided differences of DFT's forces, less the potential's estimate of their anharmonic error. A solute X has the chemical potential of X(H₂O)₁₂, less that of (H₂O)₁₂ at a twelfth of the liquid's concentration. One minimum so stands for the liquid's many arrangements. Bound waters may come off as it relaxes, which leaves more than 12 outer ones, and those further ones are subtracted at water's own chemical potential. The solute's conformation isn't searched again among the waters, so it may keep an inner hydrogen bond that they would really open. A free ligand, or an ion with only water's ligands, usually has the mean of two or three independent searches. Any CCSD(T) value with outer waters is ωB97M-V's, plus what CCSD(T) changes in the reaction without them, in which each proton is for this counted as H₃O⁺ less H₂O. There is none if a species has another form among the waters.", "free_energies": "All methods share the terms for nuclear motion: a rigid rotor with B3LYP-D4's unscaled harmonic vibrations, from differences of its forces, with Grimme's free-rotor entropy for modes under about 100 cm⁻¹. Small imaginary wavenumbers, which waters' nearly free turns often give, count as real. The terms include the spin's multiplicity and the symmetry number, which for a complex and its clusters is that of its donors on the nearest ideal polyhedron, halved if it's chiral and its ligand isn't. A linear complex has the whole molecule's, if that is larger. Other forms, conformers and orbital degeneracy aren't counted. Solutes are at 1 mol/L, and water is the pure liquid.", "stand_ins": "So it searched again, with a closed-shell element standing in for the centre, for the forms of [Fe(NO₃)(H₂O)₅]²⁺. DFT relaxed both results with the real element, and the second was taken if it was clearly lower or a new form.", "energies": "Final energies are single points by PySCF, in the def2-TZVPD basis with density fitting, in SMD's continuum of water at 25 °C, with SMD18's radii for Br and I and at least 2 Å for each metal. Elements past Kr have def2's scalar-relativistic core potentials, and there is no other relativity, no spin–orbit coupling and no counterpoise correction. The second continuum is C-PCM, with 1.2 times the van der Waals radii (1.32 Å for H, and at least 2.4 Å for metals) and no surface tensions. The values in a vacuum are on the same structures. There most ions with two or more negative charges don't bind their last electrons, which only the basis holds in. Open shells are unrestricted. Several fillings of the centre's open shell were tried where its levels lie close.", "water": "With outer waters, a water molecule's chemical potential is the step from (H₂O)₁₂ to (H₂O)₁₃, by the means of about 16 searches of each. Without them, it's that of one molecule in the continuum, at 55.34 mol/L.", "protons": "With outer waters, the proton's chemical potential is calculated, as the step from (H₂O)₁₂ to H⁺(H₂O)₁₂. Without them it isn't calculated: its hydration free energy is −1112.5 kJ/mol, which Tissandier and colleagues derived from measurements (as given by Kelly, Cramer and Truhlar, J. Phys. Chem. B 111, 408).", "electrons": "The electron is at the standard hydrogen electrode, with H₂ gas at 1 bar calculated in the same method.", "properties": "Charges, spins and Wiberg's bond orders are of ωB97M-V's orbitals in SMD, in intrinsic atomic orbitals that are built on the free atoms' Hartree–Fock orbitals. The frontier levels are that calculation's too, where the lowest empty one is often a diffuse state, and the dipole is about the centre of mass.", "tests": "Of 464 species that were searched again with twice the starts, 13 came out over 14 kJ/mol lower with outer waters, which is 2.5 powers of ten in a constant, and 13 as much higher. The largest fall was 25 kJ/mol. Of 925 searches of outer waters on ions that had several, 1 ended over 25 kJ/mol above their middle one, or the lower of two. Such a stray is left out, but wouldn't be noticed in a complex with a ligand, which nearly always has only one. In 189 reactions with no outer waters, ωB97M-V/def2-QZVPPD was 2.9 kJ/mol from the main method on average (4.2% of their free energies' mean size). In 189 reactions with no outer waters, ωB97M-V by Psi4 was 0.9 kJ/mol from the main method on average (1.3% of their free energies' mean size).", "runs": "The runs below include those on rival forms, whose warnings needn't apply to the forms that are used."}, "results": [{"model": "with 12 outer waters", "equation": "[Fe(NO₃)(H₂O)₅]²⁺ + e⁻ ⇌ [Fe(NO₃)(H₂O)₅]⁺", "known_error": "Against 76 potentials that were measured, or follow from measured constants, ωB97M-V's values with 12 outer waters were 0.20 V off on average (34% of their mean size), with a mean error of +0.12. The other methods' average misses were: PBE0-D3(BJ) 0.19, r²SCAN-D4 0.31, CCSD(T) 0.08 (on 12). Between like-charged cases that differ only in the ion or the ligand, the 104 changes were off by 35% of their measured mean size, and 96% of the 83 of 0.2 V or more had the right sign. Within one oxidation state, the 46 changes were off by 14% of their measured mean size, and 100% of the 35 of 0.2 V or more had the right sign. The check of ωB97M-V, whose marks were 0.3 V, 50% and 85%, was passed. For the 13 with this case's charges, the mean error was +0.08, with a standard deviation of 0.17. For the 5 with this ion, the mean error was +0.23, with a standard deviation of 0.18. Too few have this ligand to give an error for those.", "scatter": "Independent searches of one solute's outer waters scatter by about 6 kJ/mol, which here is a standard deviation of about 0.08 in the value.", "standard potential against the hydrogen electrode, in V": {"ωB97M-V": 0.99, "PBE0-D3(BJ)": 0.9, "r²SCAN-D4": 0.24}, "agreement": "The 3 methods agree in sign, and span 0.75, or 76% of ωB97M-V's value. They share the structures and the model of the water, whose errors aren't in that spread."}, {"model": "with no outer waters", "equation": "[Fe(NO₃)(H₂O)₅]²⁺ + e⁻ ⇌ [Fe(NO₃)(H₂O)₅]⁺", "known_error": "Against 76 potentials that were measured, or follow from measured constants, ωB97M-V's values with no outer waters were 0.47 V off on average (83% of their mean size), with a mean error of +0.43. The other methods' average misses were: PBE0-D3(BJ) 0.36, r²SCAN-D4 0.27, LC-ωPBE-D3(BJ) 0.44, CCSD(T) 0.29 (on 12). Between like-charged cases that differ only in the ion or the ligand, the 104 changes were off by 29% of their measured mean size, and 99% of the 83 of 0.2 V or more had the right sign. Within one oxidation state, the 46 changes were off by 18% of their measured mean size, and 100% of the 35 of 0.2 V or more had the right sign. The check of ωB97M-V, whose marks were 0.3 V, 50% and 85%, was missed. For the 13 with this case's charges, the mean error was +0.54, with a standard deviation of 0.17. For the 5 with this ion, the mean error was +0.36, with a standard deviation of 0.45. Too few have this ligand to give an error for those.", "standard potential against the hydrogen electrode, in V": {"ωB97M-V": 1.79, "PBE0-D3(BJ)": 1.51, "r²SCAN-D4": 0.9, "LC-ωPBE-D3(BJ)": 1.8}, "agreement": "The 4 methods agree in sign, and span 0.90, or 50% of ωB97M-V's value. They share the structures and the model of the water, whose errors aren't in that spread.", "in_another_continuum": {"ωB97M-V in C-PCM": 2.12}}], "free_energy's_parts_kJ_per_mol, with H₂ as the reductant": {"ωB97M-V energy in a vacuum": 389.3, "ωB97M-V SMD solvation": 582.2, "the protons' cited hydration": -1112.5, "B3LYP-D4 nuclear motion, with spin and symmetry": -31.2, "total with no outer waters": -172.2, "ωB97M-V change to the model with outer waters": 77.2, "total with 12 outer waters": -95.1}, "species": [{"species": "[Fe(NO₃)(H₂O)₅]²⁺", "spin": "sextet", "spins_tried": ["sextet"], "ωB97M-V_⟨S²⟩": 8.755, "coordination_number": 7, "shape": "pentagonal bipyramidal", "opposite_each_other": ["H₂O and H₂O", "H₂O and H₂O", "H₂O and O of NO₃"], "bonds_to_the_centre": [{"donor": "O of NO₃", "B3LYP-D4_lengths_Å": [2.184, 2.199], "ωB97M-V_bond_orders": [0.25, 0.24]}, {"donor": "H₂O", "B3LYP-D4_lengths_Å": [2.036, 2.036, 2.092, 2.096, 2.145], "ωB97M-V_bond_orders": [0.26, 0.26, 0.24, 0.24, 0.21]}], "ωB97M-V_charges_e": {"Fe": 1.95, "NO₃": -0.68, "H₂O, on average": 0.15}, "ωB97M-V_spin_on_the_centre": 4.36, "most_positive_proton": {"on": "O", "ωB97M-V_charge_e": 0.457, "B3LYP-D4_bond_length_Å": 0.974}, "ωB97M-V_levels_eV": {"highest filled": -11.53, "lowest empty": -2.338}, "ωB97M-V_dipole_D": 19.76, "ωB97M-V_SMD_solvation_energy_kJ_per_mol": -987.9, "B3LYP-D4_zero_point_energy_kJ_per_mol": 369.7, "symmetry_number": 2, "searched": {"relaxations by the learned potential": 704, "constitutions ranked by DFT": 48, "forms that DFT began to relax": 20}, "other_forms": [{"form": "[Fe(NO₃)(H₂O)₅]²⁺", "spin": "sextet", "shape": "octahedral", "donors": {"O of NO₃": 1, "H₂O": 5}, "free_energy_above_it_with_no_outer_waters_kJ_per_mol": {"ωB97M-V": 3.8, "PBE0-D3(BJ)": 0.4, "r²SCAN-D4": 9.6, "LC-ωPBE-D3(BJ)": 0.8}}, {"form": "[Fe(NO₃)(H₂O)₅]²⁺", "spin": "sextet", "shape": "octahedral", "donors": {"O of NO₃": 1, "H₂O": 5}, "free_energy_above_it_with_no_outer_waters_kJ_per_mol": {"ωB97M-V": 4.4, "PBE0-D3(BJ)": 0.8, "r²SCAN-D4": 10.0, "LC-ωPBE-D3(BJ)": 1.5}}, {"form": "[Fe(NO₃)(H₂O)₄]²⁺", "spin": "sextet", "shape": "octahedral", "donors": {"O of NO₃": 2, "H₂O": 4}, "free_energy_above_it_with_no_outer_waters_kJ_per_mol": {"ωB97M-V": 17.9, "PBE0-D3(BJ)": 13.5, "r²SCAN-D4": 21.9, "LC-ωPBE-D3(BJ)": 11.3}}], "B3LYP-D4_harmonic_wavenumbers_cm⁻¹": "37 62 92 109 118 121 134 156 163 170 176 182 193 202 210 240 244 276 293 329 339 349 360 399 414 417 444 526 645 655 662 673 704 713 776 818 1098 1275 1559 1567 1568 1576 1592 1597 3711 3712 3718 3721 3724 3792 3793 3795 3800 3805", "B3LYP-D4_atoms_Å": "Fe 0.000 0.000 0.000; O 1.284 0.115 1.763; N 2.314 -0.345 1.173; O 2.107 -0.628 -0.048; O 3.377 -0.496 1.719; O 0.309 -0.843 -1.890; O 0.640 1.808 -0.683; O -1.883 0.229 -1.001; O -1.115 0.991 1.472; O -0.608 -1.819 0.684; H 0.125 2.605 -0.465; H 0.957 -1.561 -1.992; H -0.940 -2.469 0.040; H -0.627 1.447 2.180; H -2.060 1.129 -1.330; H -2.665 -0.024 -0.479; H -1.836 1.585 1.199; H -0.499 -1.110 -2.360; H -1.187 -1.858 1.466; H 0.921 1.885 -1.612", "forms_compared_with_outer_waters": {"about": "Each is from its own search, and as DFT left it. Their free energies are by ωB97M-V and the learned potential's vibrations, and are unsure by about 10 kJ/mol. ", "forms": [{"form": "[Fe(NO₃)(H₂O)₅]²⁺", "spin": "sextet", "shape": "pentagonal bipyramidal", "donors": {"O of NO₃": 2, "H₂O": 5}, "free_energy_kJ_per_mol": 0}, {"form": "[Fe(NO₃)(H₂O)₅]²⁺", "spin": "sextet", "shape": "octahedral", "donors": {"O of NO₃": 1, "H₂O": 5}, "free_energy_kJ_per_mol": 12}]}, "its_clusters_with_outer_waters": [{"hydrogen_bonds_given_to_the_outer_waters": 10, "hydrogen_bonds_taken_from_them": 1, "ωB97M-V_charge_on_them_e": 0.87, "B3LYP-D4_bonds_to_the_centre_Å": {"O of NO₃": [2.218, 2.379], "H₂O": [2.013, 2.015, 2.067, 2.089, 2.096]}, "ωB97M-V_chemical_potential_less_that_with_no_outer_waters_kJ_per_mol": -74.9}], "the_first_cluster's_B3LYP-D4_atoms_Å": "Fe 0.000 0.000 0.000; O 2.003 -0.383 0.872; N 2.555 -0.911 -0.145; O 1.815 -1.018 -1.154; O 3.716 -1.278 -0.128; O -0.748 -0.583 -1.868; O 0.786 1.665 -0.819; O -1.935 0.785 0.038; O -0.018 0.858 1.880; O -0.444 -1.835 0.698; H 0.818 2.496 -0.264; H -0.274 -1.313 -2.353; H -1.394 -2.139 0.644; H 0.581 0.599 2.624; H -1.939 1.788 0.075; H -2.483 0.474 0.802; H -0.734 1.443 2.232; H -1.718 -0.837 -1.879; H -0.097 -2.064 1.616; H 0.369 1.905 -1.703; O -3.031 -2.450 0.599; H -3.348 -1.752 1.221; H -3.366 -3.296 0.932; O 1.512 0.028 3.942; H 2.473 0.154 3.879; H 1.268 0.342 4.827; O -3.467 -0.205 2.072; H -3.041 -0.190 2.945; H -4.337 0.204 2.204; O -1.791 2.677 2.816; H -2.162 3.044 1.989; H -2.547 2.439 3.374; O 0.484 -2.544 -3.239; H 0.050 -3.403 -3.125; H 1.335 -2.633 -2.779; O 0.555 -2.437 3.055; H -0.092 -2.785 3.687; H 0.898 -1.609 3.460; O -3.255 -1.462 -1.950; H -3.314 -1.865 -1.051; H -3.930 -0.766 -1.961; O 0.722 3.934 0.543; H 1.249 4.675 0.206; H 0.817 3.941 1.532; O -0.462 1.977 -3.112; H -0.770 1.059 -2.970; H -1.252 2.545 -2.970; O -1.975 3.438 0.119; H -1.040 3.740 0.179; H -2.268 3.642 -0.798; O 0.694 3.858 3.255; H -0.208 3.469 3.276; H 1.272 3.157 3.595; O -2.635 3.676 -2.565; H -2.595 4.541 -3.004; H -3.508 3.320 -2.796"}, {"species": "[Fe(NO₃)(H₂O)₅]⁺", "spin": "quintet", "spins_tried": ["quintet"], "ωB97M-V_⟨S²⟩": 6.006, "coordination_number": 6, "shape": "octahedral", "opposite_each_other": ["H₂O and H₂O", "H₂O and H₂O", "H₂O and O of NO₃"], "bonds_to_the_centre": [{"donor": "O of NO₃", "B3LYP-D4_lengths_Å": [2.176], "ωB97M-V_bond_orders": [0.16]}, {"donor": "H₂O", "B3LYP-D4_lengths_Å": [2.137, 2.146, 2.15, 2.151, 2.154], "ωB97M-V_bond_orders": [0.17, 0.17, 0.16, 0.16, 0.15]}], "ωB97M-V_charges_e": {"Fe": 1.44, "NO₃": -0.84, "H₂O, on average": 0.08}, "ωB97M-V_spin_on_the_centre": 3.79, "most_positive_proton": {"on": "O", "ωB97M-V_charge_e": 0.438, "B3LYP-D4_bond_length_Å": 0.971}, "ωB97M-V_levels_eV": {"highest filled": -8.914, "lowest empty": 0.409}, "ωB97M-V_dipole_D": 20.51, "ωB97M-V_SMD_solvation_energy_kJ_per_mol": -405.7, "B3LYP-D4_zero_point_energy_kJ_per_mol": 360.5, "symmetry_number": 4, "searched": {"relaxations by the learned potential": 528, "constitutions ranked by DFT": 32, "forms that DFT began to relax": 11}, "other_forms": [{"form": "[Fe(NO₃)(H₂O)₄]⁺", "spin": "quintet", "shape": "octahedral", "donors": {"O of NO₃": 2, "H₂O": 4}, "free_energy_above_it_with_no_outer_waters_kJ_per_mol": {"ωB97M-V": 6.5, "PBE0-D3(BJ)": 7.4, "r²SCAN-D4": 8.4, "LC-ωPBE-D3(BJ)": 4.4}}], "B3LYP-D4_harmonic_wavenumbers_cm⁻¹": "17 36 74 79 86 96 98 106 118 124 131 136 140 147 154 198 205 243 268 302 306 324 331 342 356 374 387 504 519 532 542 545 718 755 774 823 1103 1330 1444 1569 1573 1577 1579 1584 3496 3746 3749 3756 3756 3806 3822 3825 3831 3833", "B3LYP-D4_atoms_Å": "Fe 0.000 0.000 0.000; O -0.118 -1.053 1.901; N 0.725 -1.108 2.852; O 0.479 -1.828 3.825; O 1.779 -0.441 2.794; O 1.129 -1.694 -0.677; O -1.905 -0.897 -0.450; O 0.056 0.826 -1.984; O 1.778 1.084 0.537; O -1.073 1.653 0.826; H 1.033 -1.923 -1.616; H 0.992 -2.522 -0.188; H -2.217 -1.609 0.133; H -2.077 -1.203 -1.355; H 0.919 0.957 -2.409; H -0.521 0.449 -2.668; H 2.031 0.645 1.381; H 2.536 0.990 -0.061; H -0.708 2.541 0.678; H -2.016 1.712 0.602", "its_clusters_with_outer_waters": [{"hydrogen_bonds_given_to_the_outer_waters": 9, "hydrogen_bonds_taken_from_them": 5, "ωB97M-V_charge_on_them_e": 0.36, "B3LYP-D4_bonds_to_the_centre_Å": {"O of NO₃": [2.203], "H₂O": [2.114, 2.125, 2.175, 2.18, 2.188]}, "ωB97M-V_chemical_potential_less_that_with_no_outer_waters_kJ_per_mol": -4.8}], "the_first_cluster's_B3LYP-D4_atoms_Å": "Fe 0.000 0.000 0.000; O -0.667 -0.953 1.872; N -0.086 -0.981 3.002; O -0.561 -1.675 3.904; O 0.952 -0.308 3.179; O 1.297 -1.642 -0.370; O -1.635 -1.045 -0.981; O 0.577 0.938 -1.890; O 1.687 1.080 0.859; O -1.197 1.662 0.519; H 1.092 -2.258 -1.120; H 1.521 -2.233 0.402; H -2.457 -0.994 -0.446; H -1.790 -0.676 -1.883; H 1.527 0.746 -2.049; H 0.035 0.579 -2.635; H 1.822 0.661 1.730; H 2.477 0.898 0.309; H -0.964 2.453 -0.026; H -2.185 1.561 0.476; O -3.631 -4.015 0.708; H -4.479 -4.321 0.354; H -3.006 -4.054 -0.052; O -3.884 1.302 0.521; H -4.282 1.379 -0.359; H -3.882 0.337 0.719; O 3.087 -2.072 3.769; H 2.439 -1.340 3.748; H 3.936 -1.659 3.547; O -3.383 -1.312 1.171; H -3.574 -2.273 1.039; H -2.521 -1.282 1.632; O -0.150 3.515 -1.197; H -0.740 3.919 -1.851; H 0.188 2.695 -1.624; O -1.286 -0.157 -3.524; H -1.806 0.373 -4.147; H -0.897 -0.909 -4.047; O 5.663 -0.168 -2.516; H 6.287 -0.669 -1.966; H 5.636 -0.654 -3.355; O 0.742 -3.412 -2.364; H 1.344 -4.172 -2.379; H -0.124 -3.752 -2.030; O 3.176 0.205 -1.360; H 2.803 -0.659 -1.092; H 4.056 0.027 -1.765; O 1.867 -3.323 1.633; H 2.378 -2.928 2.380; H 2.408 -4.061 1.315; O -0.014 -2.213 -4.722; H -0.566 -2.841 -5.212; H 0.297 -2.709 -3.926; O -1.790 -3.774 -1.403; H -2.339 -3.896 -2.194; H -1.747 -2.794 -1.272"}], "run_times": ["a search by a learned potential (OrbMol-v2, with a cheap continuum), with single points by B3LYP-D4 in C-PCM water in PySCF, 3 runs (3 to 23 atoms): 18 to 451 s each on 8 vCPUs (AMD EPYC, Intel Xeon).", "relaxation of the likeliest forms by B3LYP-D4 in C-PCM water, in PySCF, 2 runs (23 atoms): 209 to 977 s each on 16 vCPUs (AMD EPYC, Intel Xeon).", "a search by a learned potential (OrbMol-v2, with a cheap continuum), with single points and forces by B3LYP-D4 in C-PCM water in PySCF, 4 runs (23 atoms): 624 to 1,120 s each on 8 vCPUs (AMD EPYC).", "relaxation of the likeliest forms by B3LYP-D4 in C-PCM water, in PySCF, 4 runs (20 atoms): 579 to 2,080 s each on 8 vCPUs (AMD EPYC, Intel Xeon).", "a search by a learned potential (OrbMol-v2, with a cheap continuum and a closed-shell stand-in for the centre), with single points and forces by B3LYP-D4 in C-PCM water in PySCF (23 atoms): 375 s on 8 vCPUs (Intel Xeon).", "relaxation of the likeliest forms by B3LYP-D4 in C-PCM water, in PySCF (3 atoms): 17 s on 4 vCPUs (AMD EPYC).", "vibrations by B3LYP-D4 in C-PCM water, in PySCF, 2 runs (2 to 3 atoms): 5 to 7 s each on 4 vCPUs (AMD EPYC).", "def2-TZVPD single points in PySCF, in four functionals in SMD water, and in ωB97M-V also in C-PCM and a vacuum, 16 runs (2 to 23 atoms): 5 to 1,721 s each on 4 vCPUs (AMD EPYC, Intel Xeon).", "vibrations by B3LYP-D4 in C-PCM water, in PySCF, 6 runs (17 to 20 atoms): 294 to 729 s each on 16 vCPUs (AMD EPYC, Intel Xeon).", "a search of outer waters by a learned potential (OrbMol-v2, with a cheap continuum), 3 runs (56 atoms): 1,125 to 1,316 s each on 32 vCPUs (AMD EPYC).", "relaxation with outer waters by B3LYP-D4 in C-PCM water, in PySCF, 3 runs (56 atoms): 895 to 1,217 s each on 32 vCPUs (AMD EPYC, Intel Xeon).", "def2-TZVPD single points in PySCF, in three functionals in SMD water, 3 runs (56 atoms): 1,099 to 1,308 s each on 32 vCPUs (AMD EPYC, Intel Xeon).", "vibrations with outer waters by B3LYP-D4 in C-PCM water, in PySCF, 8 runs (56 atoms): 1,441 to 2,221 s each on 32 vCPUs (AMD EPYC, Intel Xeon).", "relaxation by B3LYP-D4 in C-PCM water, in PySCF (2 atoms): 17 s on 4 vCPUs (AMD EPYC)."]}